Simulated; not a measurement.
{"formula": "Ir2MnAl", "space_group": "P4/mmm", "property": "altermagnetism and spin splitting", "method": {"name": "r²SCAN", "program": "dft", "known_error": "Its classing of a given order agreed with a second analysis for all 137 antiferromagnets in our tests, so it is as sure as the calculated order and structure."}, "notes": ["In the calculated order, spins are opposed in half of the Mn–Mn pairs at 3.00 Å and in half at 4.24 Å. The real crystal's pattern can be another.", "The values leave out spin–orbit coupling.", "The remaining notes are on the crystal's structure and ground state.", "A non-collinear magnetic order, of which none was calculated, may be lower.", "r²SCAN can give a metal moments that are too large, or that the real one lacks, and can choose the wrong order."], "caution": "The crystal's structure or ground state is in some doubt; see the notes after the results.", "values": {"is_altermagnet": false, "largest_spin_moment_within_a_sphere_μB": 3.84}, "structure": {"cell": {"a": 2.996, "c": 6.12}, "sites": [["Ir", "2g", 0, 0, 0.2591], ["Mn", "1c", 0.5, 0.5, 0], ["Al", "1d", 0.5, 0.5, 0.5]], "relaxed_in": "r²SCAN", "starting_structure": "a calculated one from the Open Quantum Materials Database"}, "ground_state": {"method": "r²SCAN", "program": "dft", "energy_above_hull_meV_per_atom": 26, "magnetic_order": "antiferromagnetic"}, "notes_on_the_results": {"notes": ["It isn't an altermagnet, since a translation takes one spin's atoms to the other's, which makes the two spins' bands the same at every k-point. None of the orders that were searched is one.", "The remaining notes are on the crystal's structure and ground state.", "Another structure of this formula, one from the Materials Project in space group Fm-3m, lies 8 meV per atom below the crystal.", "In its magnetic order, a distortion shifts atoms by up to 0.02 Å, which is averaged out in the structure that is given."]}}